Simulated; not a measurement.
{"formula": "Na2RaSn", "space_group": "Pmmn", "property": "Mössbauer parameters", "of": {"nucleus": "119Sn"}, "method": {"name": "r²SCAN", "program": "dft", "known_error": "In our tests its isomer shifts missed 27 measured ones by 0.12 mm/s on average, and its splittings were typically a quarter off, and too large for tin(II)."}, "notes": ["The parameters are for atoms at rest. Velocities are for the γ ray of 23.87 keV. The splitting has the sign of eQVzz, for the excited level's tabulated quadrupole moment Q of −132 mb (Stone, IAEA, INDC(NDS)-0833, 2021).", "The isomer shift is against CaSnO₃ or SnO₂, from the density at the nucleus by a straight line that is fitted to the measured shifts of 27 sites. How well it ranks similar crystals hasn't been tested.", "Spin–orbit coupling is left out, which can move the gradients at and beside Sn. In our tests it moved some heavy elements' by next to nothing, and Bi's in Bi₂Se₃ by over half.", "The remaining notes are on the crystal's structure and ground state.", "Nearly all the compounds of Ra from which the hull is built are copies of like elements' compounds, so a missing competing phase is likelier than usual."], "caution": "The crystal's structure or ground state is in some doubt; see the notes after the results.", "structure": {"origin_choice": 2, "cell": {"a": 5.56, "b": 7.045, "c": 7.712}, "sites": [["Na", "4e", 0.25, 0.0236, 0.0997], ["Ra", "2a", 0.25, 0.25, 0.5669], ["Sn", "2b", 0.25, 0.75, 0.7568]], "relaxed_in": "r²SCAN", "starting_structure": "a guess, made by putting other elements into another crystal's structure, with its cell estimated from like compounds, by learned potentials and a fit to DFT's volumes"}, "values": {"sites": {"Sn": {"isomer_shift_mm_per_s": 1.96, "quadrupole_splitting_mm_per_s": -0.49, "Vzz_1e21_V_per_m2": 5.88, "asymmetry": 0.09, "Vzz_axis": "along c"}}}, "ground_state": {"method": "r²SCAN", "program": "dft", "energy_above_hull_meV_per_atom": 0, "magnetic_order": "none"}, "notes_on_the_results": {"notes": ["By Löwdin's projections, Sn's valence shell holds 1.50 s and 3.63 p electrons, of which the p orbital along the axis of Vzz holds 1.17 electrons, and the two across it 1.23 each on average. These counts move charge from anions to cations, so they compare only between sites with like neighbours, and to about 0.03 electron. In our tests an imbalance of under 0.2 electron followed the gradient poorly. In a few test crystals an s electron was worth about +3.6 mm/s of shift, and a p electron −0.4.", "The remaining notes are on the crystal's structure and ground state.", "The ground state's bands, in r²SCAN, touch or overlap only slightly, and that functional can close a real gap."]}, "run_times": {"this_property": ["r²SCAN single point with electric field gradients, 2 runs (8 atoms): 20 s (630 k-points) and 45 s (1,386 k-points) on 16 vCPUs (Intel Xeon).", "r²SCAN single point (8 atoms, 300 k-points): 57 s on 4 vCPUs (Intel Xeon).", "Together these used 21 vCPU-minutes."]}}